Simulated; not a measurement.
{"formula": "SrCaMg6", "space_group": "Amm2", "property": "orbital make-up of the electronic states", "method": {"name": "r²SCAN, with Löwdin's projections of the states", "program": "our DFT code", "known_error": "In our tests on 61 crystals, our DFT code and VASP agreed within 0.05 eV on a centre and 1 point on a share nine times in ten, but another choice of orbitals often changes a share by 10 to 60% of itself, and typically moves a centre by 0.1 eV, or by 0.3 for an early metal's d and 0.7 for a metal's p."}, "notes": ["Our DFT code projects the states on free atoms' orbitals, made orthogonal by Löwdin's method, and our own script averages over energy, so counts and shares are approximate.", "Densities of states are of both spins, and are converged to about 5%, except beside narrow peaks and in dips. Those at the Fermi level are averaged over about 0.1 eV, so beside a steep edge they take in its tail.", "The empty d shells of Sr and Ca are projected on for the shares, and not for the counts.", "The d shells of Sr and Ca are wide enough to take in part of the neighbours' states, so their weight at the Fermi level can be too high."], "caution": "Some of these results are doubtful; see the notes after them.", "values": {"states_at_the_fermi_level_per_eV_per_atom": 0.59, "mean_states_per_eV_per_atom_in_ranges_from_the_fermi_level": {"−1.5 to 0 eV": 0.52, "−0.3 to 0 eV": 0.63, "0 to 0.3 eV": 0.54, "0 to 1.5 eV": 0.57}, "shares_at_the_fermi_level_percent": {"Sr 4d": 27, "Ca 3d": 18, "the rest": 55}, "states_at_the_fermi_level_per_eV_per_atom_of_its_element": {"Sr 4d": 1.28, "Ca 3d": 0.82}}, "structure": {"cell": {"a": 5.291, "b": 7.324, "c": 11.763}, "sites": [["Sr", "2a", 0, 0, 0], ["Ca", "2b", 0.5, 0, 0.2972], ["Mg", "2a", 0, 0, 0.4842], ["Mg", "2b", 0.5, 0, 0.8071], ["Mg", "4d", 0, 0.2145, 0.7337], ["Mg", "4e", 0.5, 0.2123, 0.563]], "relaxed_in": "r²SCAN", "starting_structure": "a calculated one from the Materials Project"}, "ground_state": {"method": "r²SCAN", "program": "our DFT code", "energy_above_hull_meV_per_atom": 84, "magnetic_order": "none"}, "notes_on_the_results": {"notes": ["This analysis names no shell of its elements.", "Within 1.5 eV of the Fermi level the density of states, per eV and atom and averaged over about 0.1 eV, is highest (0.68) at +0.70 eV. Within 1.5 eV of the Fermi level it is lowest (0.39) at −1.30 eV.", "The rest of the states lies in shells that aren't named, such as most elements' outer s, or in no orbital, as between the atoms. At the Fermi level it is so large that the named shells are a poor description. Most metals' empty p shells aren't projected on, so their neighbours' counts and shares take in part of that weight.", "The remaining notes are on the crystal's structure and ground state.", "Learned potentials relaxed some other structures of this formula and put them higher, and DFT didn't calculate them, so one may still be lower."]}, "run_times": {"this_property": ["Our DFT code, r²SCAN single point with density of states (8 atoms, 252 k-points, 1,573-point k-mesh for the density of states): 35 s on 16 vCPUs (AMD EPYC)."]}}